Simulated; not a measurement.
{"series": "Grain boundaries in Co (hcp): symmetric tilt about [1-210]", "what_changes": "the tilt angle, which is 0° on (0001)", "about": "These values are gathered from the members' own records, and the series may have further members that aren't given here. A pair of members is compared in the methods that have both. The methods disagree on it if two put it in opposite orders, each by more than any stated margin, and it's otherwise too close to tell if one is within that margin. Signs are counted likewise. A percentage is null where the mean size is within the margin. Agreement between methods doesn't show that they're right.", "quantities": [{"quantity": "the boundary's energy, in J/m²"}, {"quantity": "the work of separation, in J/m²"}, {"quantity": "the excess volume, in Å³/Å²", "methods_and_checks": ["DFT at 0 K in the DFT code, on the lowest form that a search with potentials found, but for any that was set aside. The parted faces keep the boundary's repeat, with no larger reconstruction, and may keep part of the boundary. This sort missed its lab check, of clean boundaries in metals. The median of three of our higher-energy boundaries stood for a polycrystal. The energies were measured hot, and ours are at 0 K. Works of separation are unchecked."], "members": [{"member": "30°, (10-17)[1-210] symmetric tilt boundary"}, {"member": "35°, (10-16)[1-210] symmetric tilt boundary"}, {"member": "41°, (10-15)[1-210] symmetric tilt boundary"}, {"member": "50°, (10-14)[1-210] symmetric tilt boundary"}, {"member": "56°, (20-27)[1-210] symmetric tilt boundary"}, {"member": "64°, (10-13)[1-210] symmetric tilt boundary"}, {"member": "74°, (20-25)[1-210] symmetric tilt boundary"}, {"member": "86°, (10-12)[1-210] symmetric tilt boundary"}, {"member": "97°, (30-35)[1-210] symmetric tilt boundary"}, {"member": "103°, (20-23)[1-210] symmetric tilt boundary"}, {"member": "109°, (30-34)[1-210] symmetric tilt boundary"}, {"member": "124°, (10-11)[1-210] symmetric tilt boundary"}, {"member": "136°, (40-43)[1-210] symmetric tilt boundary"}, {"member": "141°, (30-32)[1-210] symmetric tilt boundary"}, {"member": "150°, (20-21)[1-210] symmetric tilt boundary"}, {"member": "160°, (30-31)[1-210] symmetric tilt boundary"}, {"member": "165°, (40-41)[1-210] symmetric tilt boundary"}]}]}